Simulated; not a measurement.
{"formula": "Mg2Ni3Sn", "space_group": "P6_3/mmc", "property": "Mössbauer parameters", "of": {"nucleus": "119Sn"}, "method": {"name": "r²SCAN", "program": "dft", "known_error": "In our tests its isomer shifts missed 27 measured ones by 0.12 mm/s on average, and its splittings were typically a quarter off, and too large for tin(II)."}, "notes": ["The parameters are for atoms at rest. Velocities are for the γ ray of 23.87 keV. The splitting has the sign of eQVzz, for the excited level's tabulated quadrupole moment Q of −132 mb (Stone, IAEA, INDC(NDS)-0833, 2021).", "The isomer shift is against CaSnO₃ or SnO₂, from the density at the nucleus by a straight line that is fitted to the measured shifts of 27 sites. How well it ranks similar crystals hasn't been tested.", "Spin–orbit coupling is left out, which can move the gradients at and beside Sn. In our tests it moved some heavy elements' by next to nothing, and Bi's in Bi₂Se₃ by over half."], "structure": {"cell": {"a": 5.098, "c": 7.92}, "sites": [["Mg", "4f", "1/3", "2/3", 0.0693], ["Ni", "6h", 0.8218, 0.6436, 0.25], ["Sn", "2a", 0, 0, 0]], "relaxed_in": "r²SCAN", "starting_structure": "a calculated one from the Open Quantum Materials Database"}, "values": {"sites": {"Sn": {"isomer_shift_mm_per_s": 1.65, "quadrupole_splitting_mm_per_s": 1.21, "Vzz_1e21_V_per_m2": -14.6, "asymmetry": 0, "Vzz_axis": "along c"}}}, "ground_state": {"method": "r²SCAN", "program": "dft", "energy_above_hull_meV_per_atom": 7, "magnetic_order": "none"}, "notes_on_the_results": {"notes": ["By Löwdin's projections, Sn's valence shell holds 1.59 s and 3.57 p electrons, of which the p orbital along the axis of Vzz holds 1.18 electrons, and the two across it 1.20 each on average. These counts move charge from anions to cations, so they compare only between sites with like neighbours, and to about 0.03 electron. In our tests an imbalance of under 0.2 electron followed the gradient poorly. In a few test crystals an s electron was worth about +3.6 mm/s of shift, and a p electron −0.4."]}, "run_times": {"this_property": ["r²SCAN single point with electric field gradients (12 atoms, 1,352 k-points): 10 s on 16 vCPUs (AMD EPYC).", "r²SCAN single point with electric field gradients (12 atoms, 700 k-points): 27 s on 4 vCPUs (Intel Xeon).", "r²SCAN single point (12 atoms, 700 k-points): 39 s on 4 vCPUs (Intel Xeon).", "Together these used 7.1 vCPU-minutes."]}}